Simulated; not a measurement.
{"formula": "CsKZn2Cl6", "space_group": "C2/c", "property": "relaxed structure and formation energy", "method": {"name": "r²SCAN+rVV10", "program": "dft"}, "notes": ["A learned potential took the relaxation's first steps, and DFT finished it. No distortion of lower symmetry was looked for, except any that an order of spins or orbitals brings, so the crystal may be unstable against one.", "The hull is built from a list of measured and predicted phases of these elements, in the same method. Most of those were relaxed by a learned potential and then loosely by DFT, which in a few left the potential's cell as it was.", "A label such as Cl1 counts that element's sites, in the structure's order.", "The formation energy is relative to bcc Cs, bcc K, hcp Zn and Cl₂ molecules.", "Our list of phases has no other structure of this formula, so none was compared.", "The gap of a halide in r²SCAN+rVV10 is typically 25 to 35% too narrow, by our tests."], "structure": {"cell": {"a": 13.655, "b": 13.157, "c": 6.968, "beta": 102.18}, "sites": [["Cs", "4e", 0, 0.1857, 0.25], ["K", "4e", 0, 0.6072, 0.25], ["Zn", "8f", 0.2187, 0.0883, 0.7649], ["Cl", "8f", 0.1161, 0.419, 0.175], ["Cl", "8f", 0.1603, 0.2441, 0.6958], ["Cl", "8f", 0.1443, 0.0218, 0.0097]], "relaxed_in": "r²SCAN+rVV10", "before_relaxation": {"source": "a calculated one from the Alexandria database", "space_group": "C2/c", "cell": {"a": 13.947, "b": 13.708, "c": 7.211, "beta": 101.65}, "sites": [["Cs", "4e", 0, 0.1803, 0.25], ["K", "4e", 0, 0.6024, 0.25], ["Zn", "8f", 0.22, 0.0871, 0.7704], ["Cl", "8f", 0.1164, 0.414, 0.1714], ["Cl", "8f", 0.1473, 0.2317, 0.6948], ["Cl", "8f", 0.1516, 0.0219, 0.0195]]}}, "values": {"formation_energy_eV_per_atom": -1.803, "energy_above_hull_meV_per_atom": 33, "cohesive_energy_eV_per_atom": 3.1, "band_gap_eV": 4.88, "gap_is_direct": true, "least_direct_gap_eV": 4.88, "density_g_per_cm3": 2.8, "volume_Å3_per_atom": 30.59, "magnetic_order": "none", "dimensions_of_bonding": 3, "is_polar": false, "nearest_neighbours_Å": {"Zn–Cl": 2.21, "K–Cl": 3.02, "Cs–Cl": 3.49}, "neighbours": {"Cs": "8 Cl at 3.49 to 3.62 Å", "K": "6 Cl (2 at 3.02, 2 at 3.04 and 2 at 3.07 Å) [KCl₆ octahedron, angles 71 to 101°]", "Zn": "4 Cl at 2.21 to 2.35 Å [ZnCl₄ tetrahedron, angles 98 to 115°]", "Cl1": "1 Zn at 2.21 Å, 2 K at 3.04 and 3.07 Å and 1 Cs at 3.54 Å", "Cl2": "1 Zn at 2.22 Å, 1 K at 3.02 Å and 1 Cs at 3.49 Å", "Cl3": "2 Zn at 2.33 and 2.35 Å (127° apart) and 2 Cs at 3.57 and 3.62 Å"}, "lowest_mixture_of_other_formulas": [{"formula": "CsZn2Cl5", "space_group": "P31m", "share_of_atoms": 0.4, "formation_energy_eV_per_atom": -1.703, "structure_is_from": "our own calculations"}, {"formula": "K2ZnCl4", "space_group": "Pna2_1", "share_of_atoms": 0.35, "formation_energy_eV_per_atom": -1.967}, {"formula": "CsZnCl3", "space_group": "Pnma", "share_of_atoms": 0.25, "formation_energy_eV_per_atom": -1.867, "structure_is_from": "our own calculations"}], "energy_above_that_mixture_meV_per_atom": 33}, "notes_on_the_results": {"notes": ["Through its 4 Cl, Zn shares corners with 2 Zn (Zn–Cl–Zn 127°). That count leaves out Cs and K.", "No moments survive from a start with parallel spins.", "The band gap is direct, at Γ."], "on_the_method": {"known_error": "On compounds with a large volume per atom in our tests, it missed measured formation enthalpies by 0.06 eV per atom and volumes by 1.7% on average. Its competing phases and elements may have used any of our builds. Put on one zero, their energies agreed within 0.13 meV per atom in nine of ten, but about one magnetic run in fifty ended in another state."}}, "run_times": {"relaxation_and_ground_state": ["The learned potential PET-MAD, first guess at the structure, which DFT may not use (20 atoms): 15 s on 4 vCPUs (AMD EPYC).", "r²SCAN+rVV10 single point, 2 runs (20 atoms): 22 s (75 k-points) and 31 s (16 k-points, spin-polarised) on 16 vCPUs (Intel Xeon).", "r²SCAN+rVV10 relaxation (20 atoms, 16 k-points, 6 steps): 21 s on 16 vCPUs (Intel Xeon).", "r²SCAN+rVV10 single point with band energies, 2 runs (20 atoms, 24 k-points): 10 s (bands at 5 k-points) and 23 s (bands at 58 k-points) on 16 vCPUs (Intel Xeon).", "Together these used 30 vCPU-minutes."]}}